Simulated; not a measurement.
{"formula": "W3NiIr4", "space_group": "I4/mmm", "property": "electric field gradients and quadrupole couplings", "method": {"name": "r²SCAN", "program": "our DFT code", "known_error": "These runs use's own PAW data, which differ from the ground state's."}, "notes": ["The gradients are for atoms at rest. Vzz is the tensor's principal value of largest size. A coupling is the size of eQVzz/h, for the isotope's tabulated quadrupole moment Q (Stone, IAEA, INDC(NDS)-0833, 2021). A site's number counts its element's sites in the structure's order.", "Spin–orbit coupling is left out, which can move the gradients at and beside W and Ir. In our tests it moved some heavy elements' by next to nothing, and Bi's in Bi₂Se₃ by over half.", "We haven't compared a gradient at W1 and W2 with measurement, so the known error doesn't cover it."], "caution": "Some of these results are doubtful; see the notes after them.", "values": {"sites": {"W1": {"Vzz_1e21_V_per_m2": 0.42, "asymmetry": 0.0}, "W2": {"Vzz_1e21_V_per_m2": 3.87, "asymmetry": 0.0}, "Ni": {"Vzz_1e21_V_per_m2": 0.33, "asymmetry": 0.0, "isotope": "61Ni", "quadrupole_coupling_size_MHz": 1.28, "highest_NQR_line_MHz": 0.638}, "Ir": {"Vzz_1e21_V_per_m2": -0.46, "asymmetry": 0.41, "Vzz_axis": "at right angles to c", "isotope": "191Ir", "quadrupole_coupling_size_MHz": 9.17, "highest_NQR_line_MHz": 4.71}}}, "structure": {"cell": {"a": 3.891, "c": 15.113}, "sites": [["W", "2a", 0, 0, 0], ["W", "4e", 0, 0, 0.2544], ["Ni", "2b", 0, 0, 0.5], ["Ir", "8g", 0, 0.5, 0.1215]], "relaxed_in": "r²SCAN", "starting_structure": "a calculated one from the Alexandria database"}, "ground_state": {"method": "r²SCAN", "program": "our DFT code", "energy_above_hull_meV_per_atom": 54, "magnetic_order": "none"}, "notes_on_the_results": {"notes": ["At Ir, a coarser mesh of k-points changes the gradient by 12%.", "By Löwdin's projections in our DFT code, Ir's d orbitals hold 7.90 electrons, and dxy + dx²−y² − (dxz + dyz)/2 − dz² is −0.02, with z along the axis of Vzz. These counts move charge from anions to cations, so they compare only between sites with like neighbours, and to about 0.03 electron. A positive imbalance makes Vzz more positive, but uneven p orbitals, which aren't counted, often outweigh it.", "The gradient at Ir is less sure than the known error says.", "The gradient at Ni is less sure than the known error says. In our repeats of gradients over 0.3 × 10²¹ V/m² that passed our other checks, our DFT code's and VASP's sizes differed by over a quarter at 17 of 48 sites of Ni, against 4% of the sites of most other elements.", "At W1, W2 and Ni, a coarser mesh of k-points may change the gradient by up to a quarter, or by 0.04 × 10²¹ V/m² where it is small."]}, "run_times": {"this_property": ["Our DFT code, r²SCAN single point with electric field gradients (8 atoms, 3,456 k-points): 1.8 min on 4 vCPUs (Intel Xeon).", "Our DFT code, r²SCAN single point with electric field gradients on a coarser k-mesh as a check (8 atoms, 1,728 k-points): 55 s on 4 vCPUs (Intel Xeon).", "Our DFT code, r²SCAN single point (8 atoms, 800 k-points): 32 s on 4 vCPUs (Intel Xeon).", "Together these used 13 vCPU-minutes."]}}